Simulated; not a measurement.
{"material": "Zr₂Cu on diamond(001)", "family": "contacts to diamond", "design": {"semiconductor": "diamond", "face": "(001)", "contact": "Zr2Cu", "termination": null}, "name": "Zr₂Cu on diamond(001)", "semiconductor": "diamond", "semiconductor_face": "(001)", "contact": "Zr2Cu", "contact_structure": "relaxed from COD 1524981", "contact_space_group": "I4/mmm", "spin": "none, so any magnetic order is left out", "terminating_element": null, "segregated_element": null, "method": "Periodic cells of alternating semiconductor and contact, each with two interfaces and its own orientation of the contact, which takes the strain. The learned potential PET-MAD chose each cell's endings and arrangement. Our DFT code then relaxed all but the semiconductor's middle in r²SCAN (PAW, 480 eV). A barrier joins r²SCAN's Fermi level to the bulk's HSE06 band edges through the electrostatic potential in that middle, with spin–orbit coupling in the valence edge. It and the interface energy are means of the cell's two interfaces. The interface energy is against the bulk semiconductor and the strained contact, whose strain energy is the learned potential's, at the chemical potentials given, which are in the middle of any range that is left free, and against the pure element for any added atoms. That with no reservoir has each cell at the potentials that favour it least, of those that the two crystals allow. A relaxation has settled once its forces are under 0.12 eV/Å and the next step promises under 0.03 eV, or once they are under 0.35 eV/Å and two steps have gained under 0.03 eV.", "check_against_measurements": {"summary": "This method failed its comparison with measurements on such contacts. Against published hole barriers of 38 contacts on bare or terminated diamond, it was 0.62 eV off (root mean square), and 0.31 eV too high on average. The difference between two contacts or terminations was 0.66 eV off, which ties with the 0.67 eV of predicting none. Compounds and interface energies are unchecked. That comparison came before terminated faces were made to keep their order, and a rerun of most of those cases was no better. The calculated gap is 5.30 eV, against a measured 5.47 (as quoted by Baumann and Nemanich, Journal of Applied Physics 83, 2072, 1998). So these values are this method's, and aren't known to be a real contact's.", "properties": {}}, "notes": ["with one cell, the barrier is that of the arrangement found, and another search could give a different one", "every interface is clean and at 0 K; the search lets the outer 3 to 4 Å of each crystal mix, which for a reactive metal can take up most or all of the contact, as that may be only 11 Å thick", "the search is short and can miss the lowest arrangement, and the barriers have no image lowering or band bending", "the k-mesh is shifted to leave out the zone's centre, so states at a band's very edge aren't sampled; a negative barrier means that the Fermi level lies in the band, and its size is rough", "VASP supplied the band edges' small steps from the k-mesh to the true extrema, and the spin–orbit shift"], "electron_barrier_eV": 4.0, "hole_barrier_eV": 1.3, "hse06_band_gap_eV": 5.3, "interface_energy_J_per_m2": 2.63, "interface_energy_with_no_reservoir_J_per_m2": 2.71, "values_are": "means over the cells", "cells_without_a_result": 0, "barrier_standard_error_eV": 0.14, "barrier_standard_error_is": "from the 0.14 eV by which such a contact's cells usually scatter", "chemical_potentials_against_the_elements_eV": {"C": 0.0, "Zr": -0.1, "Cu": -0.2}, "cells": [{"contact_face": "(001)", "contact_strains_percent": [-1.0, -1.0], "area_angstrom2": 50.7, "formula": "C163Cu10Zr25", "electron_barrier_eV": 4.0, "hole_barrier_eV": 1.3, "interface_energy_J_per_m2": 2.63, "k_mesh": [4, 4, 1], "largest_force_eV_per_angstrom": 0.161, "relaxation_settled": true, "thickest_mixed_layer_angstrom": 0.0, "contact_atoms": 35, "contact_atoms_over_3.6_angstrom_from_the_semiconductors": 21, "structure_from_the_learned_potential": {"lattice_angstrom": [[5.035, 5.035, 0.0], [-5.035, 5.035, 0.0], [-0.332, 0.28, 31.826]], "species": ["Cu", "Cu", "Cu", "Cu", "Cu", "Zr", "Zr", "Zr", "Zr", "Zr", "C", "C", "C", "C", "C", "C", "C", "C", "C", "C", "C", "C", "C", "C", "C", "C", "C", "C", "C", "C", "C", "C", "C", "C", "C", "C", "C", "C", "C", "C", "C", "C", "C", "C", "C", "C", "C", "C", "C", "C", "C", "C", "C", "C", "C", "C", "C", "C", "C", "C", "C", "C", "C", "C", "C", "C", "C", "C", "C", "C", "C", "C", "C", "C", "C", "C", "C", "C", "C", "C", "C", "C", "C", "C", "C", "C", "C", "C", "C", "C", "C", "C", "C", "C", "C", "C", "C", "C", "C", "C", "C", "C", "C", "C", "C", "C", "C", "C", "C", "C", "C", "C", "C", "C", "C", "C", "C", "C", "C", "C", "C", "C", "C", "C", "C", "C", "C", "C", "C", "C", "C", "C", "C", "C", "C", "C", "C", "C", "C", "C", "C", "C", "C", "C", "C", "C", "C", "C", "C", "C", "C", "C", "C", "C", "C", "C", "C", "C", "C", "C", "C", "C", "C", "C", "C", "C", "C", "C", "C", "C", "C", "C", "C", "Zr", "Zr", "Zr", "Zr", "Zr", "Zr", "Zr", "Zr", "Zr", "Zr", "Cu", "Cu", "Cu", "Cu", "Cu", "Zr", "Zr", "Zr", "Zr", "Zr", "Zr", "Zr", "Zr", "Zr", "Zr"], "cartesian_positions_angstrom": [[2.593, 6.424, -12.494], [1.764, 3.57, -12.442], [-1.627, 4.522, -12.456], [-4.321, 5.317, -12.359], [-0.543, 7.747, -12.343], [0.402, 5.536, -10.895], [1.7, 8.279, -10.755], [3.641, 4.713, -10.636], [-0.334, 2.59, -10.612], [-2.505, 6.58, -10.593], [1.687, 3.676, -10.272], [-1.17, 3.768, -8.913], [1.174, 3.764, -8.914], [-0.853, 6.268, -8.887], [0.852, 6.308, -8.852], [0.866, 1.284, -8.855], [-0.809, 1.243, -8.844], [0.805, 8.838, -8.801], [-0.78, 8.781, -8.778], [-1.204, 5.009, -8.065], [1.208, 5.034, -8.053], [-1.202, 2.517, -8.044], [3.883, 5.033, -8.016], [1.166, 7.542, -8.014], [-3.876, 5.056, -8.012], [1.2, 2.522, -8.013], [-1.15, 7.53, -8.02], [2.541, 5.035, -7.201], [-2.528, 5.038, -7.201], [2.502, 7.541, -7.194], [-2.495, 7.553, -7.184], [0.005, 4.998, -7.076], [-0.001, 2.555, -7.057], [0.012, 0.006, -7.008], [0.006, 7.529, -7.017], [-2.514, 6.29, -6.278], [-2.527, 3.776, -6.278], [2.516, 6.287, -6.281], [2.525, 3.779, -6.269], [-0.001, 1.273, -6.193], [0.005, 6.27, -6.195], [0.003, 3.779, -6.19], [0.0, 8.801, -6.167], [1.272, 1.266, -5.344], [-1.27, 1.271, -5.342], [-1.272, 3.778, -5.343], [1.273, 3.777, -5.335], [1.274, 6.284, -5.343], [-1.267, 6.28, -5.347], [-3.766, 3.775, -5.327], [3.764, 3.77, -5.327], [-3.765, 5.042, -4.45], [-1.272, 2.521, -4.449], [3.762, 5.039, -4.453], [1.271, 2.514, -4.449], [1.272, 5.036, -4.448], [-1.27, 5.034, -4.449], [-1.269, 7.539, -4.45], [1.27, 7.547, -4.449], [0.0, 0.0, -3.561], [0.0, 2.518, -3.561], [-2.518, 2.518, -3.561], [-2.518, 5.036, -3.561], [2.518, 2.518, -3.561], [2.518, 5.036, -3.561], [0.0, 5.036, -3.561], [0.0, 7.553, -3.561], [0.0, 1.259, -2.67], [0.0, 3.777, -2.67], [-2.518, 3.777, -2.67], [-2.518, 6.294, -2.67], [2.518, 3.777, -2.67], [2.518, 6.294, -2.67], [0.0, 6.294, -2.67], [0.0, 8.812, -2.67], [-3.777, 3.777, -1.78], [1.259, 1.259, -1.78], [-1.259, 1.259, -1.78], [-1.259, 3.777, -1.78], [-1.259, 6.294, -1.78], [3.777, 3.777, -1.78], [1.259, 3.777, -1.78], [1.259, 6.294, -1.78], [-3.777, 5.036, -0.89], [1.259, 2.518, -0.89], [-1.259, 2.518, -0.89], [-1.259, 5.036, -0.89], [-1.259, 7.553, -0.89], [3.777, 5.036, -0.89], [1.259, 5.036, -0.89], [1.259, 7.553, -0.89], [-2.518, 2.518, 0.0], [-2.518, 5.036, 0.0], [0.0, 0.0, 0.0], [0.0, 2.518, 0.0], [0.0, 5.036, 0.0], [0.0, 7.553, 0.0], [2.518, 2.518, 0.0], [2.518, 5.036, 0.0], [-2.518, 3.777, 0.89], [-2.518, 6.294, 0.89], [0.0, 1.259, 0.89], [0.0, 3.777, 0.89], [0.0, 6.294, 0.89], [0.0, 8.812, 0.89], [2.518, 3.777, 0.89], [2.518, 6.294, 0.89], [-1.259, 1.259, 1.78], [-1.259, 3.777, 1.78], [-3.777, 3.777, 1.78], [1.259, 1.259, 1.78], [1.259, 3.777, 1.78], [1.259, 6.294, 1.78], [-1.259, 6.294, 1.78], [3.777, 3.777, 1.78], [-1.259, 2.518, 2.67], [-1.259, 5.036, 2.67], [-3.777, 5.036, 2.67], [1.259, 2.518, 2.67], [1.259, 5.036, 2.67], [1.259, 7.553, 2.67], [-1.259, 7.553, 2.67], [3.777, 5.036, 2.67], [0.0, 0.0, 3.561], [0.0, 2.518, 3.561], [-2.518, 2.518, 3.561], [-2.518, 5.036, 3.561], [2.518, 2.518, 3.561], [2.518, 5.036, 3.561], [0.0, 5.036, 3.561], [0.0, 7.553, 3.561], [-2.524, 6.295, 4.447], [0.006, 6.294, 4.44], [0.009, 1.258, 4.453], [0.007, 8.824, 4.45], [-2.52, 3.765, 4.449], [-0.004, 3.767, 4.45], [2.502, 3.787, 4.453], [2.5, 6.296, 4.456], [-1.256, 6.293, 5.283], [-1.257, 3.745, 5.316], [3.769, 3.802, 5.301], [3.774, 6.284, 5.307], [1.262, 8.807, 5.372], [-3.773, 6.29, 5.384], [1.249, 3.777, 5.379], [1.245, 6.299, 5.387], [-1.263, 5.016, 6.116], [-1.259, 7.575, 6.111], [-1.253, 2.457, 6.197], [3.765, 5.078, 6.199], [-3.76, 5.02, 6.288], [1.244, 7.563, 6.295], [1.275, 2.526, 6.3], [1.238, 5.029, 6.301], [-2.425, 7.551, 7.107], [-0.096, 5.033, 7.107], [-2.419, 5.018, 7.11], [-0.105, 7.563, 7.109], [-2.463, 2.523, 7.151], [4.981, 5.029, 7.146], [-0.038, 2.503, 7.191], [2.55, 5.041, 7.19], [-0.483, 6.317, 7.874], [-2.046, 6.264, 7.876], [-0.404, 3.807, 7.947], [2.916, 3.74, 7.945], [-0.387, 8.81, 7.952], [-2.129, 3.777, 7.957], [-0.022, 1.204, 8.08], [2.536, 6.342, 8.079], [0.385, 0.975, 9.485], [2.131, 6.572, 9.488], [1.255, 8.809, 9.712], [0.248, 5.48, 9.772], [-2.771, 7.097, 9.778], [-0.968, 2.755, 9.808], [3.482, 4.789, 9.803], [0.314, 0.781, 11.954], [2.19, 6.758, 11.956], [-1.795, 4.77, 12.102], [-0.728, 7.821, 12.104], [1.262, 3.772, 12.153], [1.265, 8.825, 13.789], [0.241, 5.826, 13.764], [-0.845, 2.638, 13.686], [3.352, 4.932, 13.732], [-2.771, 6.735, 13.766], [2.267, 6.803, 15.491], [1.236, 3.779, 15.456], [0.277, 0.783, 15.498], [-0.79, 7.817, 15.459], [-1.749, 4.747, 15.518], [1.224, 8.752, 17.641], [0.226, 5.796, 17.645], [-0.715, 2.781, 17.774], [3.286, 4.804, 17.611], [-2.758, 6.82, 17.705]]}, "structure_relaxed_in_r2scan": {"lattice_angstrom": [[5.035, 5.035, 0.0], [-5.035, 5.035, 0.0], [-0.215, 0.221, 31.956]], "species": ["Cu", "Cu", "Cu", "Cu", "Cu", "Zr", "Zr", "Zr", "Zr", "Zr", "C", "C", "C", "C", "C", "C", "C", "C", "C", "C", "C", "C", "C", "C", "C", "C", "C", "C", "C", "C", "C", "C", "C", "C", "C", "C", "C", "C", "C", "C", "C", "C", "C", "C", "C", "C", "C", "C", "C", "C", "C", "C", "C", "C", "C", "C", "C", "C", "C", "C", "C", "C", "C", "C", "C", "C", "C", "C", "C", "C", "C", "C", "C", "C", "C", "C", "C", "C", "C", "C", "C", "C", "C", "C", "C", "C", "C", "C", "C", "C", "C", "C", "C", "C", "C", "C", "C", "C", "C", "C", "C", "C", "C", "C", "C", "C", "C", "C", "C", "C", "C", "C", "C", "C", "C", "C", "C", "C", "C", "C", "C", "C", "C", "C", "C", "C", "C", "C", "C", "C", "C", "C", "C", "C", "C", "C", "C", "C", "C", "C", "C", "C", "C", "C", "C", "C", "C", "C", "C", "C", "C", "C", "C", "C", "C", "C", "C", "C", "C", "C", "C", "C", "C", "C", "C", "C", "C", "C", "C", "C", "C", "C", "C", "Zr", "Zr", "Zr", "Zr", "Zr", "Zr", "Zr", "Zr", "Zr", "Zr", "Cu", "Cu", "Cu", "Cu", "Cu", "Zr", "Zr", "Zr", "Zr", "Zr", "Zr", "Zr", "Zr", "Zr", "Zr"], "cartesian_positions_angstrom": [[2.536, 6.484, -12.532], [1.722, 3.616, -12.464], [-1.746, 4.652, -12.479], [-4.47, 5.438, -12.423], [-0.691, 7.831, -12.407], [0.352, 5.61, -10.936], [1.526, 8.36, -10.82], [3.52, 4.805, -10.596], [-0.41, 2.678, -10.673], [-2.519, 6.651, -10.538], [1.604, 3.708, -10.281], [-1.085, 3.767, -8.874], [1.064, 3.779, -8.895], [-0.846, 6.285, -8.885], [0.841, 6.318, -8.858], [0.832, 1.291, -8.865], [-0.811, 1.267, -8.845], [0.839, 8.821, -8.784], [-0.769, 8.783, -8.821], [-1.208, 5.025, -8.057], [1.178, 5.048, -8.047], [-1.204, 2.524, -8.024], [3.868, 5.042, -8.018], [1.167, 7.551, -7.996], [-3.868, 5.052, -8.021], [1.188, 2.536, -8.021], [-1.156, 7.544, -8.028], [2.518, 5.043, -7.206], [-2.532, 5.047, -7.205], [2.504, 7.544, -7.191], [-2.508, 7.555, -7.201], [-0.009, 5.02, -7.065], [-0.0, 2.544, -7.048], [0.002, 0.012, -7.025], [-0.001, 7.539, -7.017], [-2.515, 6.298, -6.282], [-2.522, 3.78, -6.282], [2.516, 6.295, -6.276], [2.522, 3.78, -6.282], [-0.004, 1.273, -6.188], [-0.006, 6.282, -6.185], [-0.006, 3.785, -6.19], [-0.001, 8.812, -6.174], [1.27, 1.264, -5.345], [-1.272, 1.268, -5.34], [-1.276, 3.78, -5.342], [1.269, 3.775, -5.343], [1.268, 6.284, -5.341], [-1.275, 6.289, -5.34], [-3.764, 3.777, -5.336], [3.765, 3.782, -5.335], [-3.765, 5.04, -4.451], [-1.272, 2.522, -4.449], [3.766, 5.042, -4.45], [1.272, 2.516, -4.451], [1.271, 5.033, -4.451], [-1.272, 5.035, -4.45], [-1.27, 7.553, -4.451], [1.27, 7.549, -4.452], [0.0, 0.0, -3.561], [0.0, 2.518, -3.561], [-2.518, 2.518, -3.561], [-2.518, 5.036, -3.561], [2.518, 2.518, -3.561], [2.518, 5.036, -3.561], [0.0, 5.036, -3.561], [0.0, 7.553, -3.561], [0.0, 1.259, -2.67], [0.0, 3.777, -2.67], [-2.518, 3.777, -2.67], [-2.518, 6.294, -2.67], [2.518, 3.777, -2.67], [2.518, 6.294, -2.67], [0.0, 6.294, -2.67], [0.0, 8.812, -2.67], [-3.777, 3.777, -1.78], [1.259, 1.259, -1.78], [-1.259, 1.259, -1.78], [-1.259, 3.777, -1.78], [-1.259, 6.294, -1.78], [3.777, 3.777, -1.78], [1.259, 3.777, -1.78], [1.259, 6.294, -1.78], [-3.777, 5.036, -0.89], [1.259, 2.518, -0.89], [-1.259, 2.518, -0.89], [-1.259, 5.036, -0.89], [-1.259, 7.553, -0.89], [3.777, 5.036, -0.89], [1.259, 5.036, -0.89], [1.259, 7.553, -0.89], [-2.518, 2.518, 0.0], [-2.518, 5.036, 0.0], [0.0, 0.0, 0.0], [0.0, 2.518, 0.0], [0.0, 5.036, 0.0], [0.0, 7.553, 0.0], [2.518, 2.518, 0.0], [2.518, 5.036, 0.0], [-2.518, 3.777, 0.89], [-2.518, 6.294, 0.89], [0.0, 1.259, 0.89], [0.0, 3.777, 0.89], [0.0, 6.294, 0.89], [0.0, 8.812, 0.89], [2.518, 3.777, 0.89], [2.518, 6.294, 0.89], [-1.259, 1.259, 1.78], [-1.259, 3.777, 1.78], [-3.777, 3.777, 1.78], [1.259, 1.259, 1.78], [1.259, 3.777, 1.78], [1.259, 6.294, 1.78], [-1.259, 6.294, 1.78], [3.777, 3.777, 1.78], [-1.259, 2.518, 2.67], [-1.259, 5.036, 2.67], [-3.777, 5.036, 2.67], [1.259, 2.518, 2.67], [1.259, 5.036, 2.67], [1.259, 7.553, 2.67], [-1.259, 7.553, 2.67], [3.777, 5.036, 2.67], [0.0, 0.0, 3.561], [0.0, 2.518, 3.561], [-2.518, 2.518, 3.561], [-2.518, 5.036, 3.561], [2.518, 2.518, 3.561], [2.518, 5.036, 3.561], [0.0, 5.036, 3.561], [0.0, 7.553, 3.561], [-2.526, 6.295, 4.442], [0.005, 6.294, 4.442], [0.01, 1.257, 4.455], [0.005, 8.822, 4.453], [-2.523, 3.767, 4.451], [0.008, 3.769, 4.452], [2.509, 3.785, 4.45], [2.508, 6.296, 4.455], [-1.26, 6.299, 5.277], [-1.254, 3.758, 5.305], [3.769, 3.802, 5.305], [3.776, 6.299, 5.311], [1.26, 8.812, 5.381], [-3.773, 6.295, 5.387], [1.259, 3.777, 5.385], [1.254, 6.295, 5.386], [-1.263, 5.026, 6.114], [-1.255, 7.571, 6.115], [-1.248, 2.482, 6.195], [3.767, 5.079, 6.193], [-3.767, 5.027, 6.302], [1.248, 7.563, 6.303], [1.274, 2.522, 6.309], [1.242, 5.033, 6.309], [-2.42, 7.549, 7.094], [-0.1, 5.044, 7.096], [-2.419, 5.027, 7.116], [-0.098, 7.564, 7.118], [-2.449, 2.519, 7.151], [4.967, 5.037, 7.151], [-0.038, 2.512, 7.189], [2.556, 5.046, 7.187], [-0.472, 6.32, 7.886], [-2.05, 6.274, 7.883], [-0.419, 3.809, 7.948], [2.934, 3.747, 7.947], [-0.437, 8.812, 7.96], [-2.081, 3.779, 7.961], [-0.102, 1.209, 8.069], [2.619, 6.347, 8.069], [0.338, 0.983, 9.488], [2.182, 6.575, 9.49], [1.259, 8.813, 9.659], [0.269, 5.499, 9.781], [-2.783, 7.089, 9.783], [-0.943, 2.814, 9.871], [3.461, 4.743, 9.865], [0.33, 0.731, 11.929], [2.181, 6.818, 11.93], [-1.776, 4.804, 12.125], [-0.74, 7.796, 12.127], [1.265, 3.778, 12.161], [1.26, 8.836, 13.853], [0.293, 5.857, 13.834], [-0.818, 2.615, 13.677], [3.345, 4.955, 13.734], [-2.812, 6.727, 13.833], [2.295, 6.824, 15.556], [1.234, 3.783, 15.499], [0.261, 0.782, 15.58], [-0.762, 7.814, 15.551], [-1.758, 4.768, 15.585], [1.243, 8.785, 17.726], [0.237, 5.782, 17.709], [-0.716, 2.802, 17.818], [3.277, 4.81, 17.685], [-2.766, 6.84, 17.773]]}}], "notes_on_the_results": {"notes": ["the search could add or remove atoms at the chemical potentials given, as if from a reservoir, and the interface energy includes what that gained; had the two crystals been their only source, with pure elements left over, the same cells would give 2.71 J/m², or less if those elements reacted in turn"]}, "run_times": ["structure search with the learned potential PET-MAD (198 atoms): 1,151 s on 16 vCPUs (AMD EPYC).", "r²SCAN relaxation in our DFT code (198 atoms): 585 s on 16 vCPUs (Intel Xeon).", "r²SCAN single point in our DFT code (198 atoms): 383 s on 16 vCPUs (AMD EPYC)."]}